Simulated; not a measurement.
{"formula": "C6H9KO8", "space_group": "P2_1", "property": "refractive index and optical absorption", "method": {"name": "r²SCAN+rVV10 by independent particles, moved to HSE06's gap, without excitons, local fields, phonons or spin–orbit coupling", "program": "dft", "known_error": "In our tests on 54 crystals with direct gaps over 1.2 eV, it missed the refractive index measured below the gap by 3% on average, while Abbe numbers were about a quarter too high, and absorption near the edge was often only half the measured."}, "notes": ["Local fields, which are strong in a molecule or a molecular ion, would lower the index most along its bonds, and can halve the birefringence, though they hardly changed a carbonate's.", "The onsets share the error of HSE06's gap. In our tests on 19 crystals other than halides to which it gave over 6 eV, HSE06 missed the measured gap, mostly an edge of absorption, by 0.65 eV on average, and was usually too narrow.", "Coordinates of k are in the reciprocal axes of the conventional cell.", "The remaining notes are on the crystal's structure and ground state.", "The gap in r²SCAN+rVV10 is typically 20 to 30% too narrow, by our tests."], "values": {"refractive_index_at_long_wavelengths": 1.59, "electronic_permittivity": 2.53, "refractive_index_at_589_nm": 1.6, "refractive_index_at_589_nm_by_polarisation": {"at 41° from a": 1.53, "at 42° from c": 1.63, "along b": 1.64}, "birefringence_at_long_wavelengths": 0.104, "birefringence_at_589_nm": 0.11, "abbe_number": 69, "onset_of_direct_absorption_at_1_per_μm_eV": 6.73, "onset_above_band_gap_eV": 0.42, "onset_of_direct_absorption_at_10_per_μm_eV": 7.64, "direct_absorption_at_589_nm_per_μm": 0, "efficiency_of_an_ideal_solar_cell_0.5_μm_thick_by_direct_absorption_percent": 0.0}, "structure": {"cell": {"a": 4.742, "b": 10.689, "c": 8.313, "beta": 90.95}, "sites": [["K", "2a", 0.1667, -0.0001, 0.2829], ["H", "2a", -0.014, 0.864, 0.8884], ["H", "2a", 0.0549, 0.2488, 0.5184], ["H", "2a", 0.1459, 1, 0.7241], ["H", "2a", 0.136, 0.1603, 0.9317], ["H", "2a", 0.253, 0.7782, 0.0785], ["H", "2a", 0.2708, 0.5968, 0.3298], ["H", "2a", 0.3808, 0.2446, 0.1315], ["H", "2a", 0.3547, 0.5201, 0.0418], ["H", "2a", 0.4216, 0.4152, 0.3943], ["C", "2a", 0.2797, 0.7689, 0.6368], ["C", "2a", 0.3041, 0.9586, 0.8053], ["C", "2a", 0.3777, 0.6505, 0.2369], ["C", "2a", 0.4024, 0.2344, 0.6794], ["C", "2a", 0.4806, 0.8665, 0.7063], ["C", "2a", 0.4793, 0.0622, 0.8827], ["O", "2a", 0.1177, 0.815, 0.5245], ["O", "2a", 0.1686, 0.894, 0.9321], ["O", "2a", 0.1679, 0.722, 0.1572], ["O", "2a", 0.2538, 0.1775, 0.5714], ["O", "2a", 0.2738, 0.6616, 0.6892], ["O", "2a", 0.3085, 0.1321, 0.9894], ["O", "2a", 0.3039, 0.3102, 0.2012], ["O", "2a", 0.3771, 0.3449, 0.7201]], "relaxed_in": "r²SCAN+rVV10", "starting_structure": "a measured one from the Crystallography Open Database"}, "ground_state": {"method": "r²SCAN+rVV10", "program": "dft", "energy_above_hull_meV_per_atom": 153, "magnetic_order": "none"}, "notes_on_the_results": {"notes": ["Every transition is moved up by 1.30 eV, which makes the least direct gap 6.35 eV, as in HSE06. The band gap in HSE06 is 6.32 eV, and without phonons nothing is absorbed between the two.", "The transition across r²SCAN+rVV10's least direct gap, at the zone-boundary point k = (0.5, 0, −0.5), is forbidden or nearly so: its Kane energy 2|p|²/m is under 0.01 eV. The first transition at that point whose mean Kane energy is 1 eV or more lies 1.58 eV higher.", "Direct absorption that is under 1 per μm, but can still matter in a thick piece, begins at the least direct gap of 6.35 eV.", "Some polarisation reaches 1 per μm at 6.66 eV, and at 7.11 eV all of them do, a spread of 0.46 eV. The first polarisation lies at 7° from c and the last along a, 82° apart.", "Up to 13 eV, the mean ε₂, smoothed, has peaks of 1.8 at 8.4 eV and 2.0 at 11.4 eV."]}, "run_times": {"this_property": ["HSE06 single point with band energies (48 atoms, 16 k-points, bands at 6 k-points): 52 s on 16 vCPUs (AMD EPYC).", "r²SCAN+rVV10 single point with independent-particle optics, 2 runs (48 atoms, 40 k-points): 29 s (1 k-point for the optics, 75 empty bands) and 4.0 min (108 empty bands) on 16 vCPUs (AMD EPYC).", "Together these used 86 vCPU-minutes."]}}